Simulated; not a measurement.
{"formula": "HfPd", "space_group": "Cmcm", "property": "relaxed structure and formation energy", "method": {"name": "r²SCAN", "program": "dft", "known_error": "On alloys and other crystals with few anions or none in our tests, it missed measured formation enthalpies by 0.05 eV per atom and volumes by 1.5% on average. Its competing phases and elements may have used any of our builds. Put on one zero, their energies agreed within 0.13 meV per atom in nine of ten, but about one magnetic run in fifty ended in another state."}, "notes": ["A learned potential took the relaxation's first steps, and DFT finished it. No distortion of lower symmetry was looked for, except any that an order of spins or orbitals brings, so the crystal may be unstable against one.", "The values with spin–orbit coupling rest on a further run, with no atom moved. All the others leave it out.", "The hull is built from a list of measured and predicted phases of these elements, in the same method. Most of those were relaxed by a learned potential and then loosely by DFT, which in a few left the potential's cell as it was.", "In our tests the cohesive energies of 22 transition metals missed by 0.4 eV per atom on average, and a compound carries its elements' errors in proportion.", "The states at the Fermi level are averaged over about 0.1 eV.", "The formation energy is relative to hcp Hf and fcc Pd (ferromagnetic in r²SCAN, unlike the real metal; the moments lower that metal by about 10 meV per Pd atom).", "The relaxed crystal is itself among the listed phases, one from the Materials Project."], "structure": {"cell": {"a": 3.299, "b": 10.302, "c": 4.349}, "sites": [["Hf", "4c", 0, 0.142, 0.25], ["Pd", "4c", 0, 0.4108, 0.25]], "relaxed_in": "r²SCAN", "before_relaxation": {"source": "a calculated one from the Materials Project", "space_group": "Cmcm", "cell": {"a": 3.281, "b": 10.298, "c": 4.349}, "sites": [["Hf", "4c", 0, 0.1425, 0.25], ["Pd", "4c", 0, 0.4108, 0.25]]}}, "values": {"formation_energy_eV_per_atom": -0.684, "energy_above_hull_meV_per_atom": 0, "cohesive_energy_eV_per_atom": 5.92, "band_gap_eV": 0.0, "states_at_fermi_level_per_eV_per_atom": 0.57, "unenhanced_sommerfeld_coefficient_mJ_per_K2_per_mol_of_atoms": 1.33, "density_g_per_cm3": 12.8, "volume_Å3_per_atom": 18.48, "magnetic_order": "none", "formation_energy_with_spin_orbit_eV_per_atom": -0.687, "band_gap_with_spin_orbit_eV": 0.0, "states_at_fermi_level_with_spin_orbit_per_eV_per_atom": 0.58, "dimensions_of_bonding": 3, "is_polar": false, "nearest_neighbours_Å": {"Hf–Pd": 2.77}, "neighbours": {"Hf": "7 Pd (1 at 2.77, 4 at 2.78 and 2 at 2.90 Å) and 6 Hf (2 at 3.30 and 4 at 3.52 Å)", "Pd": "7 Hf (1 at 2.77, 4 at 2.78 and 2 at 2.90 Å) and 4 Pd (2 at 2.85 and 2 at 3.30 Å)"}, "lowest_mixture_of_other_formulas": [{"formula": "Hf2Pd3", "space_group": "I4/mmm", "share_of_atoms": 0.625, "formation_energy_eV_per_atom": -0.773, "structure_is_by_analogy": true}, {"formula": "Hf2Pd", "space_group": "I4/mmm", "share_of_atoms": 0.375, "formation_energy_eV_per_atom": -0.514, "structure_is_from": "the Materials Project"}], "energy_above_that_mixture_meV_per_atom": -8}, "measured": ["Measured: formation enthalpy -134.8 kJ/mol (high-temperature mixing calorimetry at 1400 K)."], "notes_on_the_results": {"notes": ["Another structure of this formula, one from Alexandria in space group Pnma, lies 19 meV per atom above the crystal.", "No lower state came from starting with parallel or opposed spins."]}, "run_times": {"relaxation_and_ground_state": ["r²SCAN single point, 11 runs: from 4 s (4 atoms, 144 k-points, spin-polarised) to 29 s (8 atoms, 240 k-points, spin-polarised, light settings) on 4 vCPUs, summing to 2.3 min.", "r²SCAN relaxation, 2 runs (4 atoms): 12 s (540 k-points, 7 steps) and 54 s (3,000 k-points, 6 steps) on 4 vCPUs (Intel Xeon 6975P-C).", "r²SCAN single point with band energies (4 atoms, 576 k-points, bands at 490 k-points): 42 s on 4 vCPUs (Intel Xeon Platinum 8175M).", "r²SCAN single point with density of states (4 atoms, 1,944 k-points): 14 s on 4 vCPUs (AMD EPYC 9R45).", "r²SCAN+SOC single point with density of states (4 atoms, 1,944 k-points): 70 s on 4 vCPUs (Intel Xeon 6975P-C).", "Together these used 22 vCPU-minutes."]}}